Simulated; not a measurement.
{"formula": "CaB2O2(OH)4", "space_group": "C2/c", "property": "Raman spectrum", "method": {"name": "harmonic modes at Γ, from force constants, Born charges and Raman tensors by perturbation theory in r²SCAN, with Placzek's formula for a powder's areas at 532 nm and 300 K, off resonance", "program": "The DFT code, with our own scripts for the modes, their symmetries and their areas", "known_error": "In our tests on 40 insulators, half of 110 measured Raman lines were met within 1.4%, and nine in ten within 7%; the line of largest area was the one that is measured strongest in 8 of 10 crystals (whose spectra we took from memory), and no efficiency was set against a measured one."}, "notes": ["Strongest means of largest area. Widths aren't calculated, and a narrow line may stand taller.", "Only a few kinds of bond are examined in naming a mode's motion, so it may also stretch others.", "The remaining notes are on the crystal's structure and ground state.", "The gap in r²SCAN is typically 20 to 30% too narrow, by our tests."], "caution": "Some of these results are doubtful; see the notes after them.", "values": {"lines_allowed_by_symmetry": 39, "strongest_line_cm-1": 3374, "strongest_line_percent_of_area": 27, "strongest_line_efficiency_1e-9_per_cm_per_sr": 52, "total_efficiency_1e-9_per_cm_per_sr": 200, "lines": [{"frequency_cm-1": 89, "symmetry": "Bg", "area_percent_of_strongest": 2, "kinetic_energy_and_motion": "Ca 62%, O 33%"}, {"frequency_cm-1": 127, "symmetry": "Ag", "area_percent_of_strongest": 5, "kinetic_energy_and_motion": "O 57%, Ca 28%"}, {"frequency_cm-1": 146, "symmetry": "Ag", "area_percent_of_strongest": 3, "kinetic_energy_and_motion": "O 69%, B 17%"}, {"frequency_cm-1": 150, "symmetry": "Bg", "area_percent_of_strongest": "<1", "kinetic_energy_and_motion": "O 62%, Ca 25%; shifts OH groups"}, {"frequency_cm-1": 179, "symmetry": "Bg", "area_percent_of_strongest": 2, "kinetic_energy_and_motion": "O 55%, Ca 34%"}, {"frequency_cm-1": 196, "symmetry": "Bg", "area_percent_of_strongest": 7, "kinetic_energy_and_motion": "O 59%, Ca 38%"}, {"frequency_cm-1": 214, "symmetry": "Ag", "area_percent_of_strongest": 4, "kinetic_energy_and_motion": "O 76%, Ca 17%; shifts OH groups"}, {"frequency_cm-1": 252, "symmetry": "Ag", "area_percent_of_strongest": "<1", "kinetic_energy_and_motion": "O 70%, Ca 28%"}, {"frequency_cm-1": 275, "symmetry": "Ag", "area_percent_of_strongest": 8, "kinetic_energy_and_motion": "O 88%; shifts OH groups"}, {"frequency_cm-1": 297, "symmetry": "Bg", "area_percent_of_strongest": "<1", "kinetic_energy_and_motion": "O 58%, Ca 38%"}, {"frequency_cm-1": 334, "symmetry": "Bg", "area_percent_of_strongest": "<1", "kinetic_energy_and_motion": "O 93%; shifts OH groups"}, {"frequency_cm-1": 366, "symmetry": "Ag", "area_percent_of_strongest": 6, "kinetic_energy_and_motion": "O 81%; shifts OH groups"}, {"frequency_cm-1": 396, "symmetry": "Bg", "area_percent_of_strongest": 2, "kinetic_energy_and_motion": "O 88%; shifts OH groups"}, {"frequency_cm-1": 436, "symmetry": "Ag", "area_percent_of_strongest": "<1", "kinetic_energy_and_motion": "O 85%; shifts OH groups"}, {"frequency_cm-1": 504, "symmetry": "Bg", "area_percent_of_strongest": 3, "kinetic_energy_and_motion": "O 86%; shifts OH groups"}, {"frequency_cm-1": 518, "symmetry": "Bg", "area_percent_of_strongest": 1, "kinetic_energy_and_motion": "O 85%"}, {"frequency_cm-1": 554, "symmetry": "Ag", "area_percent_of_strongest": 8, "kinetic_energy_and_motion": "O 86%; shifts OH groups"}, {"frequency_cm-1": 630, "symmetry": "Ag", "area_percent_of_strongest": 7, "kinetic_energy_and_motion": "O 66%, B 23%"}, {"frequency_cm-1": 643, "symmetry": "Ag", "area_percent_of_strongest": 3, "kinetic_energy_and_motion": "H 95%; turns OH groups"}, {"frequency_cm-1": 678, "symmetry": "Bg", "area_percent_of_strongest": 3, "kinetic_energy_and_motion": "O 90%"}, {"frequency_cm-1": 691, "symmetry": "Bg", "area_percent_of_strongest": 10, "kinetic_energy_and_motion": "H 85%; turns OH groups"}, {"frequency_cm-1": 723, "symmetry": "Ag", "area_percent_of_strongest": 14, "kinetic_energy_and_motion": "O 53%, H 41%"}, {"frequency_cm-1": 737, "symmetry": "Ag", "area_percent_of_strongest": 8, "kinetic_energy_and_motion": "H 53%, O 45%; turns OH groups"}, {"frequency_cm-1": 800, "symmetry": "Bg", "area_percent_of_strongest": 1, "kinetic_energy_and_motion": "B 54%, O 40%; stretches B–O"}, {"frequency_cm-1": 884, "symmetry": "Bg", "area_percent_of_strongest": 3, "kinetic_energy_and_motion": "H 52%, B 34%"}, {"frequency_cm-1": 936, "symmetry": "Bg", "area_percent_of_strongest": 1, "kinetic_energy_and_motion": "O 52%, H 36%"}, {"frequency_cm-1": 955, "symmetry": "Ag", "area_percent_of_strongest": 1, "kinetic_energy_and_motion": "B 63%, O 30%; stretches B–O"}, {"frequency_cm-1": 962, "symmetry": "Ag", "area_percent_of_strongest": "<1", "kinetic_energy_and_motion": "B 57%, O 40%; stretches B–O"}, {"frequency_cm-1": 966, "symmetry": "Bg", "area_percent_of_strongest": "<1", "kinetic_energy_and_motion": "B 65%, H 24%; stretches B–O"}, {"frequency_cm-1": 1011, "symmetry": "Ag", "area_percent_of_strongest": 4, "kinetic_energy_and_motion": "B 65%, O 22%; stretches B–O"}, {"frequency_cm-1": 1060, "symmetry": "Bg", "area_percent_of_strongest": 4, "kinetic_energy_and_motion": "B 42%, O 37%, H 21%; stretches B–O"}, {"frequency_cm-1": 1161, "symmetry": "Ag", "area_percent_of_strongest": 1, "kinetic_energy_and_motion": "H 75%, B 17%; turns OH groups"}, {"frequency_cm-1": 1186, "symmetry": "Bg", "area_percent_of_strongest": 3, "kinetic_energy_and_motion": "H 80%; turns OH groups"}, {"frequency_cm-1": 1294, "symmetry": "Bg", "area_percent_of_strongest": 2, "kinetic_energy_and_motion": "H 63%, B 29%; turns OH groups"}, {"frequency_cm-1": 1310, "symmetry": "Ag", "area_percent_of_strongest": 14, "kinetic_energy_and_motion": "H 85%; turns OH groups"}, {"frequency_cm-1": 3374, "symmetry": "Ag", "area_percent_of_strongest": 100, "kinetic_energy_and_motion": "H 94%; stretches O–H"}, {"frequency_cm-1": 3480, "symmetry": "Bg", "area_percent_of_strongest": 22, "kinetic_energy_and_motion": "H 94%; stretches O–H"}, {"frequency_cm-1": 3679, "symmetry": "Bg", "area_percent_of_strongest": 26, "kinetic_energy_and_motion": "H 94%; stretches O–H"}, {"frequency_cm-1": 3680, "symmetry": "Ag", "area_percent_of_strongest": 93, "kinetic_energy_and_motion": "H 94%; stretches O–H"}], "optical_modes_by_where_symmetry_allows_them": {"Raman": "19Ag + 20Bg", "infrared": "18Au + 18Bu"}, "mean_electronic_permittivity": 2.62}, "structure": {"cell": {"a": 10.02, "b": 9.524, "c": 4.42, "beta": 90.97}, "sites": [["Ca", "4e", 0, 0.2101, 0.25], ["H", "8f", 0.1149, 0.4759, 0.369], ["H", "8f", 0.2025, 0.2801, 0.7262], ["B", "8f", 0.2082, 0.0689, 0.8113], ["O", "8f", 0.1429, 0.2007, 0.7061], ["O", "8f", 0.142, 0.4166, 0.1997], ["O", "8f", 0.1669, 0.049, 0.1238]], "relaxed_in": "r²SCAN", "starting_structure": "a measured one from the Crystallography Open Database"}, "ground_state": {"method": "r²SCAN", "program": "dft", "energy_above_hull_meV_per_atom": 1, "magnetic_order": "none"}, "notes_on_the_results": {"notes": ["The line at 3680 cm⁻¹ is 93% as strong as the strongest, so a small error could make them change places.", "In the vibration at 3374 cm⁻¹, with the largest move of an atom taken as 0.1 Å, the first-order changes of length include 0.00 to +0.11 Å for O–H (0.97 to 0.98 Å long).", "For the three strongest lines, the sites with at least 15% of the kinetic energy are: H1 (94%) in the Ag line at 3374 cm⁻¹; H2 (94%) in the Ag line at 3680 cm⁻¹; H2 (94%) in the Bg line at 3679 cm⁻¹. An element's sites are numbered in the structure's order.", "A separate calculation of its harmonic spectrum, by frozen waves, found no imaginary mode at its own wavevectors."]}, "run_times": {"this_property": ["r²SCAN DFPT Γ-point phonons, permittivity and Born charges with their ground state (26 atoms, 40 k-points, further k-points of its own for the field's response): 39 s on 16 vCPUs (Intel Xeon).", "r²SCAN DFPT Raman tensors and χ⁽²⁾ with their ground state (26 atoms, 36 k-points, 45-point k-mesh for the density and further k-points of its own for the field's response): 89 s on 16 vCPUs (Intel Xeon).", "Together these used 34 vCPU-minutes."]}}